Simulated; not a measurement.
{"formula": "Fe2NiGe2", "space_group": "Pmma", "property": "relaxed structure and formation energy", "method": {"name": "r²SCAN", "program": "dft", "known_error": "On magnetic metals in our tests, it missed measured formation enthalpies by 0.08 eV per atom and volumes by 2% on average. Its competing phases and elements may have used any of our builds. Put on one zero, their energies agreed within 0.13 meV per atom in nine of ten, but about one magnetic run in fifty ended in another state."}, "notes": ["A learned potential took the relaxation's first steps, and DFT finished it. No distortion of lower symmetry was looked for, except any that an order of spins or orbitals brings, so the crystal may be unstable against one.", "The hull is built from a list of measured and predicted phases of these elements, in the same method. Most of those were relaxed by a learned potential and then loosely by DFT, which in a few left the potential's cell as it was.", "In our tests the cohesive energies of 22 transition metals missed by 0.4 eV per atom on average, and a compound carries its elements' errors in proportion.", "The states at the Fermi level are averaged over about 0.1 eV.", "A label such as Fe1 counts that element's sites, in the structure's order.", "The formation energy is relative to ferromagnetic bcc Fe, ferromagnetic fcc Ni and diamond Ge.", "Our list of phases has no other structure of this formula, so none was compared.", "r²SCAN puts the magnetic metals Cr, Fe and Co too low in energy beside many of their compounds, so one that has been made can seem unstable, most of all where that element is among its competing phases. In our tests, the formation energies of CoSb, Co₂P, Zr₂Co, HfCo₂, FeGe, FeSi and Cr₃Si lay about 0.1 to 0.2 eV per atom above measured ones, but those of Pt's alloys with Cr or Fe (CrPt₃, FePt, FePt₃ and Fe₃Pt) lay about as far below.", "r²SCAN can give a metal moments that are too large, or that the real one lacks, and can choose the wrong order."], "structure": {"cell": {"a": 4.951, "b": 3.947, "c": 6.74}, "sites": [["Fe", "2a", 0, 0, 0], ["Fe", "2e", 0.25, 0, 0.3239], ["Ni", "2d", 0, 0.5, 0.5], ["Ge", "2e", 0.25, 0, 0.6773], ["Ge", "2f", 0.25, 0.5, 0.1296]], "relaxed_in": "r²SCAN", "before_relaxation": {"source": "a calculated one from the Open Quantum Materials Database", "space_group": "Pmma", "cell": {"a": 4.931, "b": 3.926, "c": 6.713}, "sites": [["Fe", "2a", 0, 0, 0], ["Fe", "2e", 0.25, 0, 0.3337], ["Ni", "2d", 0, 0.5, 0.5], ["Ge", "2e", 0.25, 0, 0.6859], ["Ge", "2f", 0.25, 0.5, 0.1298]]}}, "values": {"formation_energy_eV_per_atom": -0.035, "energy_above_hull_meV_per_atom": 110, "cohesive_energy_eV_per_atom": 4.38, "band_gap_eV": 0.0, "states_at_fermi_level_per_eV_per_atom": 0.69, "unenhanced_sommerfeld_coefficient_mJ_per_K2_per_mol_of_atoms": 1.62, "density_g_per_cm3": 7.96, "volume_Å3_per_atom": 13.17, "magnetic_order": "antiferromagnetic", "kind_of_order_is_decided_in_this_method": true, "net_moment_μB_per_formula_unit": 0.0, "dimensions_of_bonding": 3, "is_polar": false, "nearest_neighbours_Å": {"Fe–Ge": 2.37, "Fe–Fe": 2.48, "Ni–Ni": 2.48}, "neighbours": {"Fe1": "4 Fe (2 at 2.48 and 2 at 2.51 Å) and 6 Ge (4 at 2.49 and 2 at 2.50 Å)", "Fe2": "5 Ge (2 at 2.37, 1 at 2.38 and 2 at 2.48 Å), 2 Fe at 2.51 Å and 4 Ni at 2.61 Å", "Ni": "2 Ni at 2.48 Å, 4 Fe at 2.61 Å and 6 Ge (4 at 2.62 and 2 at 2.79 Å)", "Ge1": "5 Fe (1 at 2.38, 2 at 2.48 and 2 at 2.50 Å) and 4 Ni at 2.62 Å", "Ge2": "6 Fe (2 at 2.37 and 4 at 2.49 Å) and 2 Ni at 2.79 Å"}, "shortest_distances_of_other_pairs_Å": {"Ge–Ge": 3.03}, "lowest_mixture_of_other_formulas": [{"formula": "Fe3Ge", "space_group": "Pm-3m", "share_of_atoms": 0.533, "formation_energy_eV_per_atom": -0.075, "structure_is_from": "the Materials Project"}, {"formula": "NiGe", "space_group": "Pnma", "share_of_atoms": 0.4, "formation_energy_eV_per_atom": -0.263, "structure_is_from": "the Materials Project"}, {"formula": "Ge", "share_of_atoms": 0.067}], "energy_above_that_mixture_meV_per_atom": 110}, "run_times": {"relaxation_and_ground_state": ["The learned potential PET-OMat, first guess at the structure, which DFT may not use (10 atoms): 8 s on 4 vCPUs (Intel Xeon).", "r²SCAN single point, 10 runs (10 atoms): from 8 s (336 k-points, light settings) to 28 s (336 k-points, spin-polarised, light settings) on 4 vCPUs (AMD EPYC), summing to 3.3 min.", "r²SCAN single point, 16 runs (spin-polarised): from 12 s (10 atoms, 336 k-points, light settings) to 37 s (20 atoms, 350 k-points) on 16 vCPUs (AMD EPYC), summing to 5.3 min.", "r²SCAN relaxation, 5 runs (spin-polarised): from 18 s (10 atoms, 280 k-points, 6 steps) to 2.1 min (20 atoms, 140 k-points, 17 steps) on 16 vCPUs (AMD EPYC), summing to 4.1 min.", "r²SCAN single point with band energies (20 atoms, 350 k-points, bands at 170 k-points, spin-polarised): 70 s on 16 vCPUs (AMD EPYC).", "Together these used 3.1 vCPU-hours."]}}